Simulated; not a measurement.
{"formula": "K6Na2MnW6O24·12H2O", "space_group": "R-3m", "property": "band gap", "method": {"name": "HSE06, without phonons or spin–orbit coupling, but for the values that name the coupling", "program": "dft", "known_error": "In our tests on 44 magnetic insulators of 3d metals, HSE06 missed the measured gap, mostly an edge of absorption, by 0.7 eV on average, and was usually too wide."}, "notes": ["The least direct gap is taken within one spin.", "Excitations within a partly filled d shell can absorb light far below this gap.", "That is with the moments along c, and is only an estimate, since a magnet's band edges may be other states in the two methods.", "Coordinates of k are in the reciprocal axes of the conventional cell.", "The remaining notes are on the crystal's structure and ground state.", "r²SCAN+U can choose the wrong magnetic order, or give one to a crystal that really has none."], "caution": "The crystal's structure or ground state is in some doubt; see the notes after the results.", "values": {"band_gap_eV": 4.02, "gap_type": "indirect, but nearly direct", "valence_top_at": "Γ", "conduction_bottom_at": "zone-boundary point k = (0, 0.5, 1)", "least_direct_gap_eV": 4.03, "least_direct_gap_at": "Γ", "band_gap_with_spin_orbit_eV": 4.01, "sizes_of_the_largest_moments_within_atomic_spheres_μB": {"Mn": 2.75}}, "structure": {"cell": {"a": 13.043, "c": 18.267}, "sites": [["K", "18h", 0.1443, 0.8557, 0.1882], ["Na", "6c", 0, 0, 0.2661], ["Mn", "3a", 0, 0, 0], ["W", "18f", 0.2449, 0, 0], ["O", "18h", 0.0746, 0.9254, 0.0517], ["O", "18h", 0.0904, 0.9096, 0.33], ["O", "18h", 0.0884, 0.9116, 0.804], ["O", "18h", 0.1447, 0.8553, 0.945], ["O", "36i", 0.0226, 0.3895, 0.2656], ["H", "18h", 0.0985, 0.9015, 0.8556], ["H", "18h", 0.1261, 0.8739, 0.7774], ["H", "36i", 0.0442, 0.2077, 0.3575]], "relaxed_in": "r²SCAN+U (U = 1.7 eV on Mn and 3 eV on W)", "starting_structure": "a measured one from the Crystallography Open Database"}, "ground_state": {"method": "r²SCAN+U", "program": "dft", "energy_above_hull_meV_per_atom": 0, "band_gap_eV": 2.95, "band_gap_with_spin_orbit_eV": 2.94, "magnetic_order": "ferromagnetic", "kind_of_order_is_decided_in_this_method": false}, "notes_on_the_results": {"notes": ["Both edges belong to the majority spin.", "The gap with spin–orbit coupling is HSE06's, less the 0.01 eV that the coupling takes from the gap in r²SCAN+U on this structure.", "The remaining notes are on the crystal's structure and ground state.", "The magnetic order is undecided, since the lowest states are too close to rank with confidence. The spins lie 9.7 Å or more apart and hardly couple, so they would be paramagnetic at all but the lowest temperatures."]}, "run_times": {"this_property": ["HSE06 single point (75 atoms, 2×2×2 k-mesh, spin-polarised): 55 s on 32 vCPUs (Intel Xeon)."]}}